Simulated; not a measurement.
{"formula": "Ba2YScTe5", "space_group": "Cmc2_1", "property": "Bader charges", "method": {"name": "r²SCAN+rVV10, with Bader's analysis of the density", "program": "our DFT code", "known_error": "In our tests on over 100 crystals, our DFT code's and VASP's mean charges of an element differed by 0.01 e in the median, and by about 0.3 e at most, in perchlorates, where our DFT code's match a calculation with all the electrons."}, "notes": ["Sites are numbered by element in the order of the structure's list, and are given only where an element's atoms differ by 0.05 e or more.", "A Bader charge is not an oxidation state: in a salt it's usually smaller, and in an alloy it also counts how the atoms share the space.", "Our own script averages the atoms' charges, and gives any maximum of the density on a bond between two like atoms of a non-metal or metalloid to those atoms.", "The values leave out spin–orbit coupling.", "The remaining notes are on the crystal's structure and ground state.", "The gap in r²SCAN+rVV10 is typically 20 to 30% too narrow, by our tests.", "With spin–orbit coupling a gap in r²SCAN+rVV10 is usually too narrow, so it needn't be nearer the real one than the gap without."], "values": {"mean_charges_e": {"Ba": 1.41, "Y": 1.87, "Sc": 1.68, "Te": -1.27}, "charges_of_unlike_sites_e": {"Te1": -1.2, "Te2": -1.29, "Te3": -1.32, "Te4": -1.33, "Te5": -1.23}, "mean_basin_volumes_Å3": {"Ba": 28.6, "Y": 16.9, "Sc": 12.8, "Te": 46.7}}, "structure": {"cell": {"a": 4.62, "b": 19.038, "c": 14.578}, "sites": [["Ba", "4a", 0, 0.1072, 0], ["Ba", "4a", 0, 0.1426, 0.379], ["Y", "4a", 0, 0.2112, 0.6706], ["Sc", "4a", 0, 0.472, 0.2385], ["Te", "4a", 0, 0.0517, 0.6336], ["Te", "4a", 0, 0.283, 0.031], ["Te", "4a", 0, 0.3226, 0.3101], ["Te", "4a", 0, 0.3726, 0.6889], ["Te", "4a", 0, 0.488, 0.9198]], "relaxed_in": "r²SCAN+rVV10", "starting_structure": "a calculated one from the Alexandria database"}, "ground_state": {"method": "r²SCAN+rVV10", "program": "our DFT code", "energy_above_hull_meV_per_atom": 44, "magnetic_order": "none"}, "run_times": {"this_property": ["Our DFT code, r²SCAN+rVV10 single point with Bader charges (18 atoms, 80 k-points): 40 s on 16 vCPUs (AMD EPYC)."]}}